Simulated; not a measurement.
{"material": "amorphous Zn₇₆Sn₂₄ oxide", "family": "amorphous oxide semiconductors", "design": {"base": "Zn", "second": "Sn", "second_percent": 24, "third": null, "third_percent": 0, "fourth": null, "fourth_percent": 0}, "nominal_atomic_percent": {"O": 55.36, "Sn": 10.71, "Zn": 33.93}, "method": "One cell of this glass, which learned potentials quenched from the melt and DFT then relaxed. One cell's values scatter about the glass's. Springs kept the hot anions from pairing. So fast a quench leaves more disorder than a real glass has, and the composition may really crystallise or unmix. VASP then calculated the cells in r²SCAN+rVV10 at one k-point, without spin. A cell counts as relaxed if no force is over 0.15 eV/Å. A learned potential proposes how the ions follow a strain or a field, and directions in which it slides are pinned. That can leave one cell's modulus a fifth too high. The moduli are Voigt's averages, an upper bound. Neighbours are counted within 1.32 times the cation's usual distance to its three nearest anions, and their means are over the cations. The mean bond length averages each kind of bond's median. The formation energy is from the elements' crystals and molecules, whose runs had their own cutoff and k-meshes, with no correction. The electrons' responses are plain r²SCAN's. ε∞ is from our DFT code, by perturbation theory on a 3×3×3 mesh, with the cells as VASP had relaxed them. The ions' part of κ is VASP's, with Born charges from a finite field at one k-point. The spectrum is VASP's, of independent electrons on a 3×3×3 mesh, with the empty bands raised by HSE06's shift. Tauc's line is fitted where α is 30,000 to 200,000 per cm, and no gap is given where it ends well below the cells' lowest transitions. The index is at 633 nm, from our DFT code's ε∞, with that spectrum's dispersion.", "check_against_measurements": {"summary": "Against measurements on dense films and bulk glasses of oxides and oxynitrides, this method's mean error, and its root-mean-square error in a change, were: density 1% low and 5% (45 cases); Young's modulus 18% low and 21% (29 cases); index 1% high and 3% (34 cases); dielectric constant κ 3% low and 37% (76 cases); Tauc gap 13% low and 23% (31 cases, and 1 with no value). Over amorphous materials of all sorts, they were 1% high and 2% for 50 bond lengths, and 1% high and 13% for 53 coordination numbers. No formation energy or thermal conductivity was compared. Those cases had ε∞ from VASP's finite field at one k-point, so the index and κ with our DFT code's ε∞ haven't been compared with measurements.", "properties": {"density": {"bar": "met", "least_change_taken_as_resolved": "12%"}, "Young's modulus": {"bar": "missed, with an error in a change of 21% (23% among films), against a bar of 11% and 64% for predicting no change", "least_change_taken_as_resolved": "26%"}, "refractive index": {"bar": "missed, with an error in a change of 4.1% among films, against a bar of 3.5% and 19% for predicting no change", "least_change_taken_as_resolved": "7%"}, "dielectric constant κ": {"bar": "missed, with an error in a change of 37% (45% among films), against a bar of 15% and 90% for predicting no change", "least_change_taken_as_resolved": "57%"}, "mean bond length": {"bar": "missed, with an error in a change of 2.7% among films, against a bar of 2% and 22% for predicting no change", "least_change_taken_as_resolved": "4%"}, "mean coordination number": {"bar": "missed, with an error in a change of 13% (15% among films), against a bar of 10% and 69% for predicting no change", "least_change_taken_as_resolved": "17%"}}}, "atoms_in_the_cell": {"O": 56, "Sn": 11, "Zn": 34}, "density_g_per_cm3": 5.965, "youngs_modulus_gpa": 97.608, "mean_coordination": 4.622, "mean_bond_length_angstrom": 2.006, "formation_energy_ev_per_atom": -1.608, "static_dielectric_constant": 14.279, "refractive_index": 2.156, "bulk_modulus_gpa": 105.501, "shear_modulus_gpa": 36.264, "electronic_dielectric_constant": 4.348, "hse06_gap_between_levels_at_gamma_ev": 2.374, "failures": [], "structure_from_the_learned_potential": {"cubic_cell_side_angstrom": 10.792, "positions_angstrom": {"O": [[4.2, 8.954, 1.155], [0.057, 7.984, 8.39], [5.33, 6.262, 1.714], [5.874, 6.259, 9.803], [3.992, 6.355, 7.024], [4.385, 1.149, 2.799], [0.637, 2.458, 4.408], [3.91, 0.716, 10.51], [1.421, 4.702, 6.088], [9.219, 4.748, 8.052], [5.448, 1.699, 5.46], [1.596, 0.372, 2.258], [6.715, 3.661, 9.504], [1.728, 7.937, 6.113], [3.133, 8.787, 8.882], [7.558, 2.016, 3.882], [1.123, 9.079, 0.237], [0.319, 5.617, 3.628], [3.303, 8.699, 3.74], [1.646, 5.591, 9.026], [2.277, 6.517, 1.074], [3.676, 3.165, 7.857], [10.729, 5.312, 0.384], [2.58, 0.652, 6.202], [9.236, 7.566, 5.452], [3.688, 3.502, 4.64], [10.721, 2.398, 7.347], [6.272, 4.432, 4.303], [5.859, 9.016, 9.423], [1.613, 2.8, 10.502], [7.073, 7.315, 7.635], [7.535, 8.328, 0.555], [5.705, 7.091, 4.915], [5.051, 0.797, 8.017], [7.748, 4.807, 1.002], [7.372, 9.948, 5.81], [4.536, 9.163, 6.567], [1.983, 3.843, 2.169], [6.432, 4.382, 6.999], [5.607, 3.186, 1.748], [9.135, 4.048, 5.1], [10.283, 10.458, 6.016], [2.96, 6.202, 4.138], [6.344, 9.746, 3.121], [6.858, 0.64, 0.417], [7.709, 1.855, 7.167], [9.077, 10.147, 2.89], [9.541, 2.475, 10.025], [8.865, 9.866, 8.609], [8.29, 6.769, 2.995], [1.141, 0.235, 8.673], [9.726, 10.445, 0.312], [0.21, 8.194, 2.878], [9.883, 2.374, 1.85], [3.94, 4.139, 10.545], [8.662, 6.653, 9.731]], "Sn": [[1.88, 4.291, 4.145], [7.302, 5.43, 8.503], [2.052, 4.742, 0.213], [4.414, 10.0, 2.829], [3.747, 7.7, 5.445], [10.756, 9.689, 9.489], [0.153, 9.948, 1.872], [5.803, 4.656, 0.377], [7.735, 8.381, 9.277], [0.727, 1.205, 5.976], [5.454, 2.699, 3.698]], "Zn": [[4.849, 7.839, 8.192], [5.098, 1.542, 0.98], [8.649, 2.824, 8.447], [1.964, 7.413, 8.224], [5.737, 2.697, 7.974], [7.229, 7.997, 5.794], [10.598, 8.55, 6.482], [0.474, 2.008, 9.199], [9.411, 3.885, 0.648], [1.138, 2.151, 1.788], [2.719, 4.804, 7.539], [7.522, 9.952, 1.557], [7.579, 0.144, 4.135], [3.37, 2.379, 9.623], [1.152, 7.236, 4.402], [0.477, 6.538, 1.825], [3.696, 2.226, 6.148], [5.557, 7.789, 0.376], [8.608, 0.17, 6.948], [5.224, 5.248, 5.765], [5.708, 10.774, 6.377], [10.447, 5.94, 9.217], [9.282, 5.794, 4.392], [8.69, 1.342, 0.539], [3.575, 6.924, 2.378], [9.443, 2.765, 3.644], [5.691, 0.126, 9.669], [3.189, 10.354, 7.698], [6.459, 6.105, 3.3], [9.106, 8.412, 3.698], [8.324, 6.603, 1.024], [2.95, 9.708, 10.639], [7.467, 3.171, 5.673], [10.434, 4.193, 6.558]]}}, "structure_relaxed_by_dft": {"cubic_cell_side_angstrom": 10.72, "positions_angstrom": {"O": [[4.044, 8.787, 1.324], [0.041, 7.876, 8.349], [5.336, 6.205, 1.666], [5.805, 6.208, 9.699], [3.949, 6.296, 6.972], [4.123, 1.381, 2.767], [0.745, 2.402, 4.317], [3.857, 0.595, 10.496], [1.439, 4.689, 6.037], [9.159, 4.734, 7.978], [5.392, 1.633, 5.364], [1.733, 0.224, 2.264], [6.71, 3.625, 9.405], [1.704, 7.843, 6.113], [3.092, 8.632, 8.84], [7.535, 2.027, 3.834], [1.061, 8.931, 0.272], [0.387, 5.64, 3.562], [3.032, 8.863, 3.944], [1.634, 5.465, 8.956], [2.309, 6.461, 0.982], [3.647, 3.082, 7.81], [10.69, 5.255, 0.392], [2.602, 0.594, 6.115], [9.163, 7.489, 5.422], [3.762, 3.639, 4.705], [10.689, 2.355, 7.285], [6.31, 4.418, 4.246], [5.791, 8.939, 9.448], [1.625, 2.7, 10.479], [7.024, 7.311, 7.602], [7.523, 8.327, 0.604], [5.648, 7.063, 4.855], [5.011, 0.784, 7.972], [7.752, 4.764, 0.972], [7.326, 9.861, 5.75], [4.533, 9.08, 6.613], [2.086, 3.809, 2.168], [6.361, 4.385, 6.918], [5.686, 3.146, 1.712], [9.164, 4.012, 5.029], [10.225, 10.364, 5.927], [3.0, 6.251, 4.045], [5.942, 9.945, 3.101], [6.792, 0.663, 0.418], [7.658, 1.867, 7.077], [8.93, 10.11, 2.841], [9.49, 2.456, 9.962], [8.825, 9.821, 8.534], [8.243, 6.763, 2.978], [1.213, 0.192, 8.596], [9.736, 10.456, 0.254], [0.157, 8.174, 2.843], [9.933, 2.255, 1.842], [3.956, 4.026, 10.467], [8.597, 6.627, 9.688]], "Sn": [[1.923, 4.343, 4.106], [7.252, 5.418, 8.41], [2.071, 4.657, 0.201], [3.93, 10.154, 2.817], [3.74, 7.695, 5.424], [0.002, 9.594, 9.405], [0.104, 9.914, 1.851], [5.808, 4.61, 0.349], [7.691, 8.365, 9.251], [0.756, 1.17, 5.906], [5.463, 2.703, 3.653]], "Zn": [[4.828, 7.691, 8.208], [5.005, 1.56, 0.976], [8.55, 2.806, 8.42], [1.95, 7.267, 8.105], [5.707, 2.678, 7.889], [7.172, 7.913, 5.753], [10.516, 8.453, 6.445], [0.477, 1.967, 9.143], [9.406, 3.819, 0.69], [1.281, 2.084, 1.854], [2.735, 4.725, 7.487], [7.226, 9.902, 1.645], [7.375, 0.172, 4.111], [3.349, 2.257, 9.552], [1.209, 7.329, 4.299], [0.519, 6.565, 1.746], [3.67, 2.196, 6.078], [5.528, 7.778, 0.428], [8.559, 0.186, 6.859], [5.076, 5.137, 5.646], [5.642, 10.669, 6.316], [10.377, 5.883, 9.175], [9.277, 5.759, 4.314], [8.611, 1.322, 0.542], [3.587, 6.928, 2.286], [9.433, 2.691, 3.61], [5.658, 0.13, 9.614], [3.152, 10.253, 7.688], [6.43, 6.093, 3.274], [9.018, 8.41, 3.712], [8.309, 6.571, 1.029], [2.922, 9.465, 10.585], [7.473, 3.235, 5.615], [10.398, 4.172, 6.537]]}}, "run_times": ["r²SCAN response to a field in our DFT code, 4 runs (101 to 103 atoms): 28 to 36 s each on one H100."]}